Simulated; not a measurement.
{"formula": "KFeSe2", "space_group": "C2/c", "property": "magnetic ordering temperature, exchange couplings and magnons", "method": {"name": "r²SCAN linear response, with a classical Monte Carlo", "program": "The DFT code and UppASD 6.0.2", "known_error": "On insulators it came within a fifth of the measured ordering temperature for 10 of 16 in our first test, but within a quarter for only 3 of 11 in a second, where it gave 0.5 to 5 times the measured one."}, "notes": ["The spins are turned slightly, with all the electrons free to relax, and the energy is mapped on E = −Σ J e·e over pairs of unit vectors, so a positive J favours parallel spins.", "The magnons are from linear spin-wave theory without anisotropy.", "The response is on a k-mesh of 100 points, with 92 empty bands and a smearing of 0.05 eV.", "The Curie–Weiss temperature is much rougher than an ordering temperature, and can have the wrong sign where couplings compete.", "A coupling's neighbours are the number of such pairs that an atom of its first site has, on average.", "With the same couplings, quantum spins S would have mean-field and Curie–Weiss temperatures (S + 1)/S times as large as these classical ones.", "For Cr, Mn, Fe and Ni, r²SCAN's couplings are about 1.1 to 1.7 times too strong (judging by Alaei et al., arXiv:2504.15764). Classical spins order too low, which partly hides that in the temperature.", "The remaining notes are on the crystal's structure and ground state.", "Without a U, the gap in r²SCAN+rVV10 of a compound with moments on an open d shell can be several times too narrow.", "r²SCAN+rVV10 can choose the wrong magnetic order, or give one to a crystal that really has none."], "caution": "Some of these results are doubtful; see the notes after them.", "structure": {"cell": {"a": 7.244, "b": 11.594, "c": 5.636, "beta": 113.94}, "sites": [["K", "4e", 0, 0.1382, 0.25], ["Fe", "4e", 0, 0.5037, 0.25], ["Se", "8f", 0.2027, 0.3855, 0.1116]], "relaxed_in": "r²SCAN+rVV10", "starting_structure": "a calculated one from the Materials Project"}, "values": {"neel_temperature_K": 354, "mean_field_temperature_K": 1790, "curie_weiss_temperature_K": -2040, "model_keeps_the_order": true, "magnon_bandwidth_meV": 216, "fastest_magnon_speed_km_per_s": 93, "slowest_magnon_speed_km_per_s": 8.8, "mean_spins_with_what_they_induce_μB": {"Fe": 4.09}, "chief_couplings": [{"pair": "Fe–Fe", "distance_Å": 2.82, "neighbours": 2, "spins": "opposed", "J_meV": -234.7}, {"pair": "Fe–Fe", "distance_Å": 5.64, "neighbours": 2, "spins": "parallel", "J_meV": -12.9}, {"pair": "Fe–Fe", "distance_Å": 6.62, "neighbours": 2, "spins": "opposed", "J_meV": -8.1}, {"pair": "Fe–Fe", "distance_Å": 8.0, "neighbours": 2, "spins": "opposed", "J_meV": -3.9}]}, "measured": ["The measured Néel temperature is 310 K (quoted by Seidov et al., Physical Review B, 2016).", "Measured: Néel temperature 310 K (single crystal)."], "ground_state": {"method": "r²SCAN+rVV10", "program": "dft", "energy_above_hull_meV_per_atom": 0, "magnetic_order": "antiferromagnetic"}, "notes_on_the_results": {"notes": ["In this calculation it is an insulator.", "All of one atom's couplings add up to: Fe +462 meV. In such a sum each counts as positive where it favours this order. The model fades them out between 7 and 14 Å, and each sum is of the faded ones, though the chief couplings are given whole. In the model, parallel spins lie 495 meV per spin above this order, with the structure held.", "In the model this order is stable against every small turn, so no spiral, canting or other order lies lower.", "In one direction its order has next to no stiffness, since its layers or chains are hardly coupled or since couplings cancel, and a lone layer or chain of such spins never quite orders. So the Monte Carlo's figure is only an estimate: the temperature at which the order spreads across the finite sample that was simulated, or across one of its layers. Whether and where the real crystal orders would depend on its anisotropy and on quantum fluctuations, which are left out."]}, "run_times": {"this_property": ["r²SCAN single point (8 atoms, 80 k-points, spin-polarised, light settings): 13 s on 4 vCPUs (AMD EPYC).", "r²SCAN single point with exchange couplings (8 atoms, 100 k-points, spin-polarised): 2.4 min on 16 vCPUs (AMD EPYC).", "UppASD, classical Heisenberg Monte Carlo temperature scan with the model's ground state and spin waves (2 spins and 110 couplings per cell, supercells of some thousands of spins): 15 s on 16 vCPUs (Intel Xeon).", "Together these used 44 vCPU-minutes."]}}